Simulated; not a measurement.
{"material": "amorphous SiO₂/largely crystalline HfO₂ with an oxide layer of 75% Ca and 25% Sr", "family": "dipole layers between amorphous silica and largely crystalline hafnia", "design": {"dopant": "Sr", "codopant": "Ca", "share": 75}, "added_cations_1e14_per_cm2": {"Ca": 5.44, "Sr": 1.81}, "method": "Learned potentials made this structure. NEP89 quenched the two films, and PET-MAD relaxed them, and then, with every mass set to 25 u, melted the middle of the stack at 5000 K, held it at 3200 K for 4.5 ps, cooled it to 1400 K in 9 ps and then to 100 K, and relaxed it. r²SCAN at 500 eV (PAW, Γ point, dipole correction) then relaxed it for up to 12 steps, towards 0.12 eV/Å. Atoms tagged 0 stayed where the potentials put them, and those tagged 2 moved as one body. The undoped stacks' and crystalline oxides' values were calculated beforehand in the DFT code, with the same PAW files. A threshold shift is the vacuum step of a blank, which is the same stack with a layer of HfO₂, less this stack's.", "check_against_measurements": "This method missed its check: for six elements, differences between mean shifts were 0.32 V off, where 0.25 was allowed and predicting no change gives 0.44. That supports a large change's direction, and not its size. The other quantities are unchecked. No measured shift was compared for Ca. Measured with Sr alone, in other stacks: the most negative of five caps of unknown dose (Kirsch et al., Applied Physics Letters, 2008), whose shifts were 0.25 to 0.6 V in size (Sivasubramani et al., VLSI Symposium 2007).", "limits": "There is no silicon channel, gate metal or fixed charge, and the layer was put at the interface by hand. The potentials have no explicit long-range electrostatics. PET-MAD's energies favour large dipoles more than r²SCAN's do, so it probably exaggerates differences between layers. The slab's free faces can set its gap. The melt's height is fixed by an assumed volume for each oxide, which the added thickness mostly repeats.", "note": "This is one small glass. Its step scatters from glass to glass by 0.6 to 1.2 V, depending on the layer, so only the mean of many is a prediction. A state's shares are as the DFT code divides it among the atoms, and another division would give other shares.", "zero_of_the_shifts": "The blank only adds HfO₂ to HfO₂, which should shift nothing, yet its vacuum step lies 0.26 ± 0.05 V from that of the stack with no layer, for an unknown cause. So the zero of these shifts is unsure by about that much, and those from the blank were mostly more negative than the measured ones.", "threshold_shift_of_all_cells_V": {"mean": -0.994, "standard_error": 0.088, "cells": 128, "mean_from_the_stack_with_no_layer": -0.729}, "r2SCAN": {"vacuum_step_hafnia_less_silica_eV": 0.182, "slab_gap_eV": 3.747, "highest_filled_state_shares": {"O": 0.94, "Si": 0.0, "Hf": 0.05, "Ca": 0.01, "Sr": 0.01}, "lowest_empty_state_shares": {"O": 0.65, "Si": 0.33, "Hf": 0.0, "Ca": 0.02, "Sr": 0.0}, "threshold_shift_V": -1.209, "largest_force_left_eV_per_angstrom": 0.075, "dopants": {"Ca": {"effective_coordination_number": 4.86, "oxygen_bond_angstrom": 2.354, "share_of_its_oxygens_on_Si": 0.62, "share_of_its_oxygens_on_Hf": 0.38}, "Sr": {"effective_coordination_number": 5.64, "oxygen_bond_angstrom": 2.54, "share_of_its_oxygens_on_Si": 0.42, "share_of_its_oxygens_on_Hf": 0.58}}, "Si_O_Si_bridges": 42, "oxygens_on_one_Si": 11, "O_O_bonds": 0}, "structure_from_the_learned_potentials": {"cell_angstrom": [10.5, 10.5, 29.0], "elements": "O Si O Si O O O O O O Si O Si O O O O Si O Si O O O Si O O Si O O O O Si Si Si O O Si O Si O O O O O O O Si Si Si O Si O Si Si O Si O O O O Si O Si Si O O O O O O Si O O Hf O O O O O O O Hf O O Hf O O Hf Hf Hf Hf O O O O O Hf O O O O O Hf O Hf Hf Hf O Hf O Hf Hf O O O Hf O Hf Hf O O O O Hf O O O O O O Hf O O Hf O O Hf O O Hf Hf O O O Ca Ca Sr Ca O O Sr Ca Ca O O O O O O Ca", "tags": "1000110001011011010110111001100111110001110011100010011110000100000001001121121222111222111222112121122121211221121121122122122221122211211222111111111111111111", "positions_angstrom": [[1.031, 3.822, 9.939], [8.499, 0.38, 6.675], [6.005, 5.307, 8.268], [9.253, 5.872, 7.21], [7.073, 1.832, 12.463], [6.741, 3.682, 10.412], [2.183, 1.842, 8.456], [8.112, 10.235, 8.118], [0.698, 2.908, 6.536], [6.515, 0.504, 10.238], [9.8, 2.844, 7.383], [9.153, 7.535, 12.852], [1.01, 2.238, 9.521], [5.594, 0.103, 7.649], [2.613, 4.543, 11.907], [4.384, 0.754, 14.275], [1.512, 9.627, 8.125], [7.754, 8.029, 13.6], [10.091, 1.973, 8.719], [8.36, 8.178, 9.236], [4.241, 4.072, 9.822], [7.318, 10.379, 5.663], [7.376, 9.501, 13.112], [4.155, 4.457, 11.386], [10.05, 1.006, 13.091], [7.854, 5.862, 6.378], [1.434, 7.113, 6.361], [2.947, 10.243, 12.243], [2.781, 8.476, 10.125], [1.994, 0.681, 6.096], [9.397, 4.352, 7.749], [2.717, 8.697, 11.745], [2.901, 0.32, 13.846], [1.065, 4.495, 11.412], [1.313, 8.142, 12.338], [6.436, 7.094, 13.252], [5.011, 2.874, 6.46], [5.503, 6.865, 6.16], [4.252, 7.87, 6.168], [6.806, 8.572, 9.071], [4.256, 6.009, 14.216], [1.04, 1.433, 10.927], [9.069, 6.907, 8.474], [4.816, 9.271, 5.452], [9.208, 8.881, 10.316], [4.04, 8.1, 12.505], [6.673, 3.344, 12.118], [2.5, 8.381, 8.516], [2.096, 2.129, 6.852], [8.59, 2.023, 6.653], [4.873, 6.758, 12.943], [5.71, 4.23, 5.879], [5.738, 3.947, 9.144], [0.184, 7.006, 12.722], [7.37, 4.381, 13.108], [0.744, 1.835, 12.501], [0.287, 5.89, 11.503], [1.685, 7.072, 7.981], [0.053, 6.23, 6.242], [9.991, 10.393, 6.369], [1.025, 9.971, 6.595], [4.96, 3.398, 12.321], [6.66, 10.376, 8.831], [6.28, 5.552, 6.667], [3.852, 8.416, 7.635], [5.303, 1.534, 5.578], [3.381, 3.003, 6.426], [5.571, 2.79, 8.005], [1.128, 8.597, 5.766], [0.374, 3.46, 12.498], [5.718, 0.02, 6.026], [2.946, 6.941, 5.675], [1.215, 2.582, 19.552], [8.307, 8.747, 16.875], [6.416, 9.239, 21.728], [6.752, 2.939, 18.299], [2.874, 0.072, 17.932], [6.413, 3.992, 21.729], [9.589, 2.983, 18.356], [8.166, 3.666, 23.54], [8.166, 8.917, 23.541], [4.664, 5.106, 22.023], [10.023, 5.478, 17.776], [1.186, 0.038, 19.948], [10.011, 1.365, 19.429], [9.914, 9.24, 21.725], [1.172, 1.224, 23.488], [8.164, 10.355, 22.015], [1.146, 3.961, 17.971], [2.917, 1.512, 19.368], [8.185, 4.318, 17.866], [9.918, 1.265, 21.534], [4.666, 1.224, 23.487], [2.912, 3.993, 21.73], [8.121, 0.004, 16.16], [8.435, 7.81, 18.861], [4.666, 10.354, 22.016], [4.655, 10.492, 19.904], [1.163, 3.664, 23.548], [7.962, 7.691, 15.195], [4.651, 7.833, 19.557], [6.415, 6.516, 21.538], [2.914, 7.77, 23.119], [8.153, 5.404, 19.837], [2.914, 2.517, 23.115], [4.688, 3.989, 18.097], [9.915, 2.519, 23.116], [2.884, 5.316, 17.758], [1.236, 9.362, 18.202], [1.16, 8.917, 23.542], [1.165, 5.104, 22.022], [9.954, 6.585, 19.431], [10.427, 0.361, 17.816], [2.917, 1.27, 21.528], [6.38, 5.539, 17.748], [2.922, 6.616, 19.308], [4.661, 3.664, 23.543], [6.471, 6.854, 19.243], [4.576, 9.329, 18.175], [9.918, 3.989, 21.729], [8.158, 1.227, 23.485], [1.211, 5.305, 19.845], [1.171, 6.476, 23.492], [1.164, 10.356, 22.014], [6.315, 8.327, 17.658], [2.919, 6.52, 21.535], [2.913, 9.244, 21.733], [9.914, 6.516, 21.538], [8.167, 6.476, 23.493], [10.464, 8.524, 16.774], [6.29, 1.312, 19.367], [6.413, 1.266, 21.529], [4.666, 8.914, 23.541], [6.416, 7.768, 23.12], [0.843, 3.537, 16.016], [8.144, 0.491, 19.809], [9.915, 7.772, 23.117], [4.648, 5.345, 19.788], [1.093, 7.818, 19.479], [6.413, 2.519, 23.113], [8.167, 5.106, 22.02], [4.665, 6.473, 23.497], [2.957, 2.847, 17.771], [4.645, 2.576, 19.625], [1.796, 7.702, 15.491], [6.303, 1.582, 15.815], [10.39, 0.785, 15.522], [5.548, 0.197, 12.352], [5.096, 3.608, 16.136], [5.684, 0.474, 17.646], [3.084, 3.754, 14.862], [6.386, 5.274, 15.115], [9.766, 4.465, 14.561], [2.039, 1.743, 13.517], [2.027, 9.891, 14.811], [2.904, 8.082, 17.617], [8.12, 4.078, 15.944], [4.83, 5.903, 11.559], [0.621, 6.307, 14.106], [8.557, 0.198, 11.607]]}, "structure_after_r2SCAN": {"cell_angstrom": [10.5, 10.5, 29.0], "elements": "O Si O Si O O O O O O Si O Si O O O O Si O Si O O O Si O O Si O O O O Si Si Si O O Si O Si O O O O O O O Si Si Si O Si O Si Si O Si O O O O Si O Si Si O O O O O O Si O O Hf O O O O O O O Hf O O Hf O O Hf Hf Hf Hf O O O O O Hf O O O O O Hf O Hf Hf Hf O Hf O Hf Hf O O O Hf O Hf Hf O O O O Hf O O O O O O Hf O O Hf O O Hf O O Hf Hf O O O Ca Ca Sr Ca O O Sr Ca Ca O O O O O O Ca", "tags": "1000110001011011010110111001100111110001110011100010011110000100000001001121121222111222111222112121122121211221121121122122122221122211211222111111111111111111", "positions_angstrom": [[1.079, 3.866, 9.784], [8.499, 0.38, 6.675], [6.005, 5.307, 8.268], [9.253, 5.872, 7.21], [6.909, 1.899, 12.536], [6.748, 3.644, 10.369], [2.183, 1.842, 8.456], [8.112, 10.235, 8.118], [0.698, 2.908, 6.536], [6.516, 0.592, 10.193], [9.8, 2.844, 7.383], [9.021, 7.48, 12.482], [1.013, 2.269, 9.485], [5.594, 0.103, 7.649], [2.579, 4.627, 11.799], [4.306, 0.824, 14.045], [1.512, 9.627, 8.125], [7.714, 8.037, 13.348], [10.091, 1.973, 8.719], [8.402, 8.21, 9.233], [4.241, 4.105, 9.786], [7.318, 10.379, 5.663], [7.297, 9.481, 12.811], [4.124, 4.605, 11.311], [9.903, 1.239, 12.982], [7.854, 5.862, 6.378], [1.434, 7.113, 6.361], [2.881, 10.364, 12.041], [2.832, 8.468, 10.085], [1.994, 0.681, 6.096], [9.397, 4.352, 7.749], [2.62, 8.809, 11.66], [2.815, 0.386, 13.674], [1.058, 4.605, 11.224], [1.162, 8.301, 12.128], [6.329, 7.143, 13.137], [5.011, 2.874, 6.46], [5.503, 6.865, 6.16], [4.252, 7.87, 6.168], [6.83, 8.597, 9.128], [4.114, 6.105, 14.074], [1.002, 1.479, 10.877], [9.069, 6.907, 8.474], [4.816, 9.271, 5.452], [9.303, 8.984, 10.213], [3.884, 8.222, 12.524], [6.66, 3.419, 12.07], [2.5, 8.381, 8.516], [2.096, 2.129, 6.852], [8.59, 2.023, 6.653], [4.759, 6.875, 12.837], [5.71, 4.23, 5.879], [5.738, 3.947, 9.144], [0.089, 7.078, 12.393], [7.49, 4.5, 12.874], [0.657, 1.973, 12.401], [0.31, 6.016, 11.136], [1.685, 7.072, 7.981], [0.053, 6.23, 6.242], [9.991, 10.393, 6.369], [1.025, 9.971, 6.595], [4.971, 3.641, 12.304], [6.66, 10.376, 8.831], [6.28, 5.552, 6.667], [3.852, 8.416, 7.635], [5.303, 1.534, 5.578], [3.381, 3.003, 6.426], [5.571, 2.79, 8.005], [1.128, 8.597, 5.766], [0.321, 3.595, 12.291], [5.718, 0.02, 6.026], [2.946, 6.941, 5.675], [1.201, 2.456, 18.93], [8.518, 8.89, 16.517], [6.462, 9.161, 21.142], [6.758, 2.926, 17.912], [2.898, -0.004, 17.344], [6.459, 3.914, 21.143], [9.58, 2.672, 17.654], [8.212, 3.588, 22.954], [8.212, 8.84, 22.955], [4.71, 5.029, 21.437], [10.038, 5.316, 17.265], [1.231, -0.038, 19.332], [10.02, 1.167, 18.878], [9.96, 9.162, 21.139], [1.218, 1.146, 22.902], [8.21, 10.277, 21.429], [1.226, 3.929, 17.492], [2.94, 1.41, 18.789], [8.251, 4.178, 17.418], [9.964, 1.188, 20.948], [4.712, 1.146, 22.901], [2.958, 3.916, 21.144], [8.151, 0.05, 15.622], [8.526, 7.809, 18.458], [4.712, 10.276, 21.43], [4.692, 10.397, 19.314], [1.209, 3.586, 22.962], [8.086, 7.723, 14.891], [4.745, 7.756, 18.959], [6.461, 6.439, 20.952], [2.96, 7.692, 22.534], [8.245, 5.342, 19.277], [2.96, 2.439, 22.529], [4.762, 3.898, 17.637], [9.961, 2.442, 22.53], [2.916, 5.251, 17.187], [1.316, 9.196, 17.629], [1.206, 8.839, 22.956], [1.211, 5.027, 21.436], [10.044, 6.548, 18.848], [10.135, -0.123, 17.363], [2.963, 1.192, 20.942], [6.499, 5.519, 17.237], [3.031, 6.554, 18.747], [4.707, 3.586, 22.958], [6.607, 6.859, 18.702], [4.662, 9.278, 17.58], [9.964, 3.911, 21.143], [8.204, 1.149, 22.899], [1.261, 5.219, 19.266], [1.217, 6.399, 22.906], [1.21, 10.278, 21.428], [6.482, 8.372, 17.187], [2.965, 6.442, 20.949], [2.959, 9.167, 21.147], [9.96, 6.438, 20.952], [8.213, 6.398, 22.907], [10.589, 8.136, 16.392], [6.306, 1.22, 18.814], [6.459, 1.189, 20.943], [4.712, 8.836, 22.955], [6.462, 7.69, 22.534], [0.833, 3.551, 15.546], [8.15, 0.375, 19.252], [9.961, 7.694, 22.531], [4.669, 5.257, 19.238], [1.231, 7.739, 18.984], [6.459, 2.441, 22.527], [8.213, 5.028, 21.434], [4.711, 6.396, 22.911], [3.012, 2.785, 17.224], [4.649, 2.466, 19.11], [1.97, 7.561, 15.001], [6.432, 1.654, 15.253], [10.242, 1.258, 15.393], [5.454, 0.189, 12.202], [5.18, 3.611, 15.693], [5.715, 0.465, 17.065], [3.118, 3.75, 14.592], [6.402, 5.32, 14.88], [9.689, 4.603, 14.244], [1.948, 1.809, 13.383], [1.963, 9.888, 14.568], [3.019, 7.99, 17.061], [8.079, 3.851, 15.514], [4.703, 6.1, 11.402], [0.577, 6.325, 13.714], [8.519, 0.299, 11.528]]}, "run_times": ["melt and quench of 2 cells with the learned potential PET-MAD, 64 runs (160 atoms): 1,913 to 5,039 s each on 4 vCPUs (AMD EPYC, Intel Xeon).", "r²SCAN relaxation, 128 runs (160 atoms): 140 to 830 s each on 16 vCPUs (AMD EPYC, Intel Xeon).", "HSE06 single point, 4 runs (160 atoms): 437 to 638 s each on 16 vCPUs (AMD EPYC)."]}